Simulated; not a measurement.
{"formula": "NiSeO4·H2O", "space_group": "C2/c", "property": "altermagnetism and spin splitting", "method": {"name": "r²SCAN+U (U = 2.4 eV on Ni)", "program": "dft", "known_error": "Its classing of a given order agreed with a second analysis for all 137 antiferromagnets in our tests, so it is as sure as the calculated order and structure."}, "notes": ["The remaining notes are on the crystal's structure and ground state.", "In our tests on oxides of divalent Mn or Ni, the gap in r²SCAN with a U was mostly too narrow, by up to 1.8 eV.", "r²SCAN+U can choose the wrong magnetic order, or give one to a crystal that really has none."], "caution": "The crystal's structure or ground state is in some doubt; see the notes after the results.", "values": {"is_altermagnet": false, "largest_spin_moment_within_a_sphere_μB": 1.72, "best_other_order_less_best_altermagnet_meV_per_magnetic_atom": -3.2}, "structure": {"cell": {"a": 6.925, "b": 8.039, "c": 7.558, "beta": 117.49}, "sites": [["Ni", "4a", 0, 0, 0], ["H", "8f", 0.1295, 0.1973, 0.2995], ["Se", "4e", 0, 0.6656, 0.25], ["O", "4e", 0, 0.1237, 0.25], ["O", "8f", 0.1229, 0.2165, 0.6523], ["O", "8f", 0.1851, 0.4489, 0.9256]], "relaxed_in": "r²SCAN+U (U = 2.4 eV on Ni)", "starting_structure": "a calculated one from the Materials Project"}, "ground_state": {"method": "r²SCAN+U", "program": "dft", "energy_above_hull_meV_per_atom": 0, "magnetic_order": "antiferromagnetic"}, "notes_on_the_results": {"notes": ["In the calculated order, spins are opposed in all of the Ni–Ni pairs at 3.78 Å and in all at 5.31 Å. The real crystal's pattern can be another.", "It isn't an altermagnet, since a translation takes one spin's atoms to the other's, which makes the two spins' bands the same at every k-point. Of the orders that were searched, the best altermagnet lies 3.2 meV per Ni higher. That compares the best order of each sort on the structure and k-points of the search's rougher runs, and so leaves out what each gains by relaxing.", "The remaining notes are on the crystal's structure and ground state.", "Learned potentials relaxed some other structures of this formula and put them higher, and DFT didn't calculate them, so one may still be lower."]}}